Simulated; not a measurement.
{"formula": "MgCdO2", "space_group": "R-3m", "property": "point defect", "of": {"defect": "interstitial Mg"}, "method": {"name": "r²SCAN supercell at one k-point, searched from several starting structures in PBEsol, corrected for its size, and set against HSE06's band edges", "program": "VASP 6.6.1, with our DFT code for the band edges and the permittivity, and pydefect 0.10.1 for the correction"}, "notes": ["Charges from +2 to 0 were calculated, in a supercell of 72 atoms whose images lie 9.5 Å apart. There, at one mean-value k-point, away from Γ, VASP relaxed seven defect structures with PBEsol, and then, with r²SCAN, the best at each charge that the defect held. A relaxation stops, often at its first step in the second functional, once it is predicted to gain under 4 meV more in the first or 8 meV in the second, and that gain is counted. One that runs out of steps may have up to 50 meV left. The size correction (after Kumagai and Oba) uses a static permittivity of 13.5 to 14.9 by axis.", "Only its likeliest places were calculated, so a lower one may have been missed. Only the nearest neighbours are listed, so longer bonds may be left out. HSE06 often makes so wide a gap too narrow, by a few tenths of an eV or, in the widest, by over 2 eV, so levels may lie further from one edge or both than is given, and one just inside the true gap may be missed. The edges' error also passes into the formation energies of charged states, and of those with a shallow or localised carrier.", "The remaining notes are on the crystal's structure and ground state.", "The gap of an oxide of Zn, Cd, In or tetravalent Sn in r²SCAN is often half the real one."], "caution": "Some of these results are doubtful; see the notes after them.", "structure": {"cell": {"a": 3.139, "c": 15.717}, "sites": [["Mg", "3a", 0, 0, 0], ["Cd", "3b", 0, 0, 0.5], ["O", "6c", 0, 0, 0.2604]], "relaxed_in": "r²SCAN", "starting_structure": "a calculated one from the Open Quantum Materials Database"}, "values": {"host_band_gap_eV": 2.93, "stable_charges": [2, 1, 0], "further_charges_may_be_stable": true, "transition_levels": [{"charges": "+2/+1", "above_valence_band_eV": 2.75, "below_conduction_band_eV": 0.18}, {"charges": "+1/0", "above_valence_band_eV": null, "below_conduction_band_eV": null}], "formation_energy_with_fermi_level_at_valence_band_top_eV": {"+2": 0.98, "+1": 3.73, "0": null}, "formation_energy_with_fermi_level_in_mid_gap_eV": 3.91, "growth_for_these_energies": {"favours_the_defect": "most", "chemical_potentials_from_elements_at_0_K_eV": {"Mg": -3.43}, "in_equilibrium_with": ["the phases into which the crystal would decompose, in its place", "elemental Cd", "solid CdO from the Materials Project", "solid MgO from the Materials Project"]}, "opposite_growth": {"chemical_potentials_from_elements_at_0_K_eV": {"Mg": -4.85}, "in_equilibrium_with": ["the phases into which the crystal would decompose, in its place", "O₂ gas at 1000 K and 1 bar", "solid MgO from the Materials Project"], "adds_to_formation_energy_eV": 1.41}, "unpaired_electrons": {"+2": 0, "+1": 1}, "capture_of_a_carrier": {"charge_before": 1, "captures": "hole", "zero_phonon_line_eV": 2.75, "relaxation_energy_eV": 0.69, "mean_phonon_energy_meV": null, "huang_rhys_factor": null, "classical_barrier_to_nonradiative_capture_eV": null, "emission_peak_if_radiative_eV": 2.06, "emission_width_at_300_K_eV": 0.56}}, "ground_state": {"method": "r²SCAN", "program": "our DFT code", "energy_above_hull_meV_per_atom": 59, "magnetic_order": "none"}, "notes_on_the_results": {"notes": ["Aligned by the mean electrostatic potential, HSE06's valence-band top lies 0.76 eV below r²SCAN's, and its conduction-band bottom 0.13 eV above r²SCAN's, whose gap is 2.04 eV with the supercell's settings. Unless it is said below, a deep level stays put while those edges move, so its depth changes by that edge's shift.", "The level (+1/0) isn't given: a further electron may well be held like the one before it, but this method can't show how deeply. It isn't known whether the defect can turn negative.", "At a charge of +2, it has 4 O at 1.92 Å. At a charge of +1, with one unpaired electron, it has 4 O at 1.87 to 1.97 Å.", "These energies put the crystal 59 meV per atom above its competing phases of other formulas, so it is taken as level with them, which narrows the chemical potentials' range or fixes them. From its element at 0 K, whatever else that would form, it costs 3.43 eV less.", "At a charge of +1 the defect can capture a hole from the valence-band top, which frees 2.75 eV. The atoms then rearrange, by 16.3 amu^½ Å in mass-weighted distance, and give 0.69 eV to phonons, so the emission peaks at 2.06 eV. Of that relaxation, 0.44 eV is the correction for the cell's size, mostly for the ions' polarisation beyond it. The motion and its forces are only those within the cell. An atom moves by 1.5 Å or more, so that distance is too long if a like site lies nearer. By the forces that set off that motion, the phonons' mean energy is 74 meV, and so the Huang–Rhys factor is 9.4. That makes the band 0.53 eV wide at half its height in the cold, and 0.56 eV at 300 K. The two states' parabolas cross 1.5 eV up, which is the classical barrier to capture without light. Any error in HSE06's gap passes into these energies. One pair of parabolas doesn't describe so long a move, so the phonons' energy, the Huang–Rhys factor and the barrier can't be trusted. In our tests in GaN, this method's emission peaks were 0.15 to 0.9 eV too low.", "These further numbers aren't settled. By r²SCAN's own states, at +2, +1 and 0, (+1/0) lies 0.02 eV inside the conduction band.", "These numbers aren't settled, and are only for information. With the Fermi level at the valence-band top, the formation energy came out at 6.64 eV or less at a charge of 0. A bound isn't a run's energy, but that of the next charge with a weakly bound carrier added.", "O₂ is taken as no richer than at 1000 K and 1 bar, and all else is at 0 K. No growth is in equilibrium with so unstable a crystal. Its own atoms' chemical potentials are on average 0.06 eV higher than those that are used, and one element's may be many times that, which would shift the formation energies, but not the levels."], "on_the_method": {"known_error": "This sort of defect wasn't checked systematically, but donors' levels deeper than 0.1 eV were 0.4 eV from measured ones on average, and anion vacancies' 0.6 eV; formation energies were 0.5 eV off for Schottky and Frenkel pairs, nearly all in halides, and a like calculation of neutral oxygen vacancies was 0.8 eV off."}}, "run_times": {"this_property": ["Our DFT code, r²SCAN single point (4 atoms, 256 k-points): 2 s on 4 vCPUs (Intel Xeon 6975P-C).", "Our DFT code, HSE06 single point with band energies (4 atoms, 256 k-points, bands at 2 k-points): 16 s on 16 vCPUs (AMD EPYC).", "Our DFT code, r²SCAN single point with band energies (4 atoms, 500 k-points, bands at 4 k-points): 9 s on 4 vCPUs (Intel Xeon Platinum 8124M).", "Our DFT code, r²SCAN DFPT Γ-point phonons, permittivity and Born charges with their ground state (4 atoms, 432 k-points, further k-points of its own for the field's response): 20 s on 4 vCPUs (Intel Xeon 6975P-C).", "pydefect, finite-size charge corrections, 9 runs: 2 to 4 s each on 4 vCPUs, summing to 28 s.", "Its runs, timed or not, include those on the perfect crystal, and any on an element, but not those behind its hull of competing phases."]}}